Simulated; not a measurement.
{"material": "amorphous SiO₂/largely crystalline HfO₂ with an oxide layer of 50% Pr and 50% Ti, at 3.6×10¹⁴ cations/cm²", "family": "thinner and thicker dipole layers between amorphous silica and largely crystalline hafnia", "design": {"dopant": "Pr", "codopant": "Ti", "share": 50, "cations": 4}, "added_cations_1e14_per_cm2": {"Pr": 1.81, "Ti": 1.81}, "method": "Learned potentials made this structure. NEP89 quenched the two films, and PET-MAD relaxed them, and then, with every mass set to 25 u, melted the middle of the stack at 5000 K, held it at 3200 K for 4.5 ps, cooled it to 1400 K in 9 ps and then to 100 K, and relaxed it. r²SCAN in our DFT code at 500 eV (PAW, Γ point, dipole correction) then relaxed it for up to 12 steps, towards 0.12 eV/Å. Atoms tagged 0 stayed where the potentials put them, and those tagged 2 moved as one body. The undoped stacks' and crystalline oxides' values were calculated beforehand in our DFT code, with the same PAW files. A threshold shift is the vacuum step of a blank, which is the same stack with a layer of HfO₂, less this stack's. The learned potential is poor for open 4f shells, so it melted La in place of Pr, and only the DFT relaxation tells the two apart. There Pr is trivalent, with its 4f electrons held in the core, so their levels are left out of the gap. The blank's layer has as many cations as this one. What HSE06 adds to the blank is taken from a blank with eight. No cell was tested for whether bonds still join the silica to the hafnia.", "check_against_measurements": "At this dose the method failed its check. With La, Al and Y, mean shifts from the blank were 0.165 V off, where predicting no shift gives 0.166, though the three came out in the measured order. From the stack with no layer, which wasn't the check's zero, they were 0.05 V off. The measured values were interpolated or scaled from other doses, and the other elements and quantities are unchecked at this one. No measured shift was compared for Pr. Measured with Ti alone, in other stacks: about +0.25 V for 1 nm of its oxide (Maeng et al., Applied Physics Letters 96, 082905, 2010).", "limits": "There is no silicon channel, gate metal or fixed charge, and the layer was put at the interface by hand. The potentials have no explicit long-range electrostatics. PET-MAD's energies favour large dipoles more than r²SCAN's do, so it probably exaggerates differences between layers. The slab's free faces can set its gap. The melt's height is fixed by an assumed volume for each oxide, which the added thickness mostly repeats.", "note": "This is one small glass. Its step scatters from glass to glass by 0.6 to 1.2 V, depending on the layer, so only the mean of many is a prediction. A state's shares are as our DFT code divides it among the atoms, and another division would give other shares.", "caution": "Some of these results are doubtful; see the notes after them.", "zero_of_the_shifts": "The blank only adds HfO₂ to HfO₂, which should shift nothing, yet its vacuum step lies 0.21 ± 0.05 V from that of the stack with no layer, for an unknown cause. So the zero of these shifts is unsure by about that much, and those from the blank were mostly more negative than the measured ones.", "threshold_shift_of_all_cells_V": {"mean": -0.266, "standard_error": 0.067, "cells": 128, "mean_from_the_stack_with_no_layer": -0.053}, "r2SCAN": {"vacuum_step_hafnia_less_silica_eV": -1.346, "slab_gap_eV": 4.214, "highest_filled_state_shares": {"O": 0.94, "Si": 0.03, "Hf": 0.0, "Pr": 0.01, "Ti": 0.02}, "lowest_empty_state_shares": {"O": 0.18, "Si": 0.01, "Hf": 0.03, "Pr": 0.01, "Ti": 0.78}, "threshold_shift_V": 0.683, "largest_force_left_eV_per_angstrom": 0.104, "dopants": {"Pr": {"effective_coordination_number": 5.08, "oxygen_bond_angstrom": 2.349, "share_of_its_oxygens_on_Si": 0.55, "share_of_its_oxygens_on_Hf": 0.55}, "Ti": {"effective_coordination_number": 3.48, "oxygen_bond_angstrom": 1.807, "share_of_its_oxygens_on_Si": 0.29, "share_of_its_oxygens_on_Hf": 0.43}}, "Si_O_Si_bridges": 40, "oxygens_on_one_Si": 17, "O_O_bonds": 0}, "structure_from_the_learned_potentials": {"cell_angstrom": [10.5, 10.5, 28.0], "elements": "O O O O O O O O O Si O O Si Si O Si Si Si O O O O O O O Si O O O O O Si O O O O O O O O O O Si Si Si O Si O O O Si O O O Si Si O O Si Si Si O Si O Si Si O O Si O Si Si O Hf O O Hf Hf Hf O O Hf Hf O O O O Hf O O O O Hf Hf Hf Hf Hf O O O O Hf Hf O O O Hf O Hf O O O Hf Hf O O Hf O O Hf O Hf O O O Hf Hf O O O O O O Hf O O O O O O O O O O O Pr Ti Ti O O O O O O Pr", "tags": "01101110110101000101001000100111001000011100110111111101000100000100111121112212122111121122111111222112222212221121222222121221111122122212111111111111111", "positions_angstrom": [[2.528, 2.356, 7.815], [2.993, 8.136, 10.897], [9.139, 0.196, 10.775], [9.384, 2.866, 5.542], [1.496, 2.067, 10.089], [3.901, 0.203, 15.021], [9.167, 0.704, 14.788], [5.701, 1.542, 8.2], [3.411, 10.374, 12.047], [1.625, 7.775, 9.988], [9.777, 0.232, 5.812], [1.394, 6.363, 10.725], [1.121, 2.605, 8.589], [7.529, 0.63, 10.84], [4.651, 5.591, 5.272], [5.046, 5.304, 8.426], [5.757, 1.38, 6.587], [9.336, 9.39, 9.808], [10.267, 6.33, 7.627], [8.732, 2.809, 17.006], [6.161, 8.542, 7.93], [0.676, 4.146, 8.432], [5.137, 8.521, 12.761], [8.3, 8.687, 6.26], [2.06, 7.514, 8.413], [2.782, 2.344, 6.196], [1.384, 1.473, 14.006], [6.246, 7.569, 5.487], [6.214, 5.723, 7.394], [7.112, 10.473, 9.409], [0.233, 8.609, 10.276], [0.614, 5.121, 14.285], [2.756, 3.814, 5.508], [6.211, 10.37, 6.113], [6.913, 2.115, 10.603], [10.495, 1.789, 7.747], [9.468, 9.701, 8.266], [2.093, 6.323, 6.103], [4.251, 1.66, 5.974], [5.256, 8.998, 10.28], [10.241, 4.11, 15.252], [8.063, 8.288, 9.921], [6.706, 8.83, 6.433], [8.045, 3.649, 6.128], [4.234, 9.111, 11.525], [4.284, 1.931, 10.291], [3.29, 5.213, 6.091], [6.918, 10.327, 12.092], [2.856, 2.694, 12.34], [4.714, 6.323, 9.628], [2.9, 2.638, 10.724], [5.647, 3.976, 9.19], [7.871, 10.348, 16.856], [0.006, 4.96, 12.835], [1.117, 7.121, 7.142], [6.732, 9.585, 17.796], [1.428, 1.684, 5.547], [7.371, 4.934, 5.3], [9.78, 4.975, 8.394], [3.327, 3.78, 13.449], [6.162, 5.963, 5.789], [6.855, 2.518, 6.152], [9.676, 9.382, 6.695], [8.59, 4.231, 7.568], [10.389, 1.69, 6.116], [6.597, 8.96, 9.404], [3.717, 4.89, 7.621], [0.492, 8.458, 6.45], [6.751, 8.936, 12.999], [9.184, 5.315, 9.827], [5.652, 2.415, 9.551], [8.369, 9.917, 15.33], [3.515, 9.08, 22.728], [1.611, 1.305, 18.467], [2.138, 4.449, 14.371], [9.42, 8.735, 15.524], [1.766, 2.679, 22.298], [1.767, 7.928, 22.295], [10.409, 4.155, 17.502], [7.018, 6.639, 22.664], [5.347, 0.34, 17.158], [3.515, 5.264, 21.197], [5.266, 7.927, 22.296], [7.046, 9.401, 14.535], [7.568, 8.279, 18.458], [5.573, 5.547, 17.024], [0.63, 6.623, 14.827], [0.02, 0.014, 21.197], [0.168, 7.78, 17.875], [3.99, 5.053, 12.688], [0.014, 3.83, 22.721], [5.265, 9.394, 20.908], [10.476, 2.091, 15.12], [5.149, 1.741, 18.621], [7.097, 4.203, 17.529], [0.839, 8.329, 15.805], [3.379, 5.835, 10.998], [7.012, 5.596, 19.101], [0.017, 6.64, 22.664], [3.518, 1.39, 22.67], [1.767, 4.144, 20.906], [5.264, 6.798, 18.592], [3.602, 9.434, 17.4], [8.768, 9.398, 20.904], [1.768, 1.417, 20.716], [8.77, 6.669, 20.71], [8.766, 2.677, 22.291], [0.017, 9.082, 22.722], [8.784, 1.525, 18.625], [7.013, 3.828, 22.717], [5.263, 1.415, 20.71], [7.017, 1.388, 22.661], [8.977, 6.91, 18.592], [1.905, 6.773, 18.513], [5.266, 6.666, 20.712], [1.778, 10.267, 17.086], [5.264, 2.678, 22.291], [8.766, 4.147, 20.903], [8.772, 1.418, 20.708], [0.016, 5.263, 21.196], [1.769, 6.666, 20.712], [7.016, 0.012, 21.195], [10.367, 0.25, 19.026], [3.516, 3.831, 22.723], [1.041, 2.385, 16.762], [7.015, 5.264, 21.196], [3.516, 0.013, 21.201], [0.035, 5.532, 19.136], [2.615, 7.716, 16.696], [7.73, 7.75, 12.603], [3.345, 2.606, 18.287], [3.511, 0.233, 19.049], [1.769, 9.392, 20.904], [8.768, 7.93, 22.292], [5.52, 8.497, 17.359], [3.516, 6.639, 22.668], [0.017, 1.389, 22.667], [5.264, 4.145, 20.901], [3.543, 8.064, 18.925], [7.017, 9.08, 22.721], [6.913, 0.172, 19.075], [10.439, 2.758, 18.956], [3.629, 5.535, 18.956], [4.21, 3.067, 14.585], [2.958, 4.16, 10.201], [9.422, 6.501, 11.637], [2.623, 0.141, 13.762], [5.264, 1.583, 15.391], [8.762, 5.44, 17.215], [1.577, 5.237, 17.191], [7.008, 2.78, 18.965], [5.603, 2.897, 16.868], [1.676, 9.223, 14.221], [6.61, 1.594, 14.501], [3.573, 4.298, 16.646]]}, "structure_after_r2SCAN": {"cell_angstrom": [10.5, 10.5, 28.0], "elements": "O O O O O O O O O Si O O Si Si O Si Si Si O O O O O O O Si O O O O O Si O O O O O O O O O O Si Si Si O Si O O O Si O O O Si Si O O Si Si Si O Si O Si Si O O Si O Si Si O Hf O O Hf Hf Hf O O Hf Hf O O O O Hf O O O O Hf Hf Hf Hf Hf O O O O Hf Hf O O O Hf O Hf O O O Hf Hf O O Hf O O Hf O Hf O O O Hf Hf O O O O O O Hf O O O O O O O O O O O Pr Ti Ti O O O O O O Pr", "tags": "01101110110101000101001000100111001000011100110111111101000100000100111121112212122111121122111111222112222212221121222222121221111122122212111111111111111", "positions_angstrom": [[2.528, 2.356, 7.815], [2.948, 8.114, 10.875], [9.104, 0.164, 10.791], [9.384, 2.866, 5.542], [1.483, 2.057, 10.083], [3.588, 0.101, 15.065], [8.917, 0.589, 14.902], [5.701, 1.542, 8.2], [3.299, 10.299, 12.108], [1.587, 7.736, 9.981], [9.777, 0.232, 5.812], [1.365, 6.331, 10.738], [1.121, 2.605, 8.589], [7.493, 0.596, 10.856], [4.651, 5.591, 5.272], [5.046, 5.304, 8.426], [5.757, 1.38, 6.587], [9.296, 9.369, 9.803], [10.267, 6.33, 7.627], [8.378, 2.675, 17.118], [6.161, 8.542, 7.93], [0.676, 4.146, 8.432], [5.074, 8.432, 12.686], [8.3, 8.687, 6.26], [2.06, 7.514, 8.413], [2.782, 2.344, 6.196], [1.16, 1.348, 14.002], [6.246, 7.569, 5.487], [6.214, 5.723, 7.394], [7.09, 10.464, 9.411], [0.185, 8.559, 10.27], [0.359, 5.005, 14.36], [2.756, 3.814, 5.508], [6.211, 10.37, 6.113], [6.88, 2.086, 10.627], [10.495, 1.789, 7.747], [9.468, 9.701, 8.266], [2.093, 6.323, 6.103], [4.251, 1.66, 5.974], [5.181, 9.06, 10.246], [9.976, 3.98, 15.311], [8.021, 8.277, 9.918], [6.706, 8.83, 6.433], [8.045, 3.649, 6.128], [4.166, 9.099, 11.505], [4.26, 1.937, 10.325], [3.29, 5.213, 6.091], [6.875, 10.271, 12.097], [2.73, 2.66, 12.374], [4.712, 6.289, 9.665], [2.865, 2.632, 10.761], [5.638, 3.961, 9.184], [7.516, 10.209, 16.916], [-0.202, 4.871, 12.888], [1.117, 7.121, 7.142], [6.397, 9.418, 17.862], [1.428, 1.684, 5.547], [7.371, 4.934, 5.3], [9.78, 4.975, 8.394], [3.122, 3.733, 13.526], [6.162, 5.963, 5.789], [6.855, 2.518, 6.152], [9.676, 9.382, 6.695], [8.59, 4.231, 7.568], [10.389, 1.69, 6.116], [6.554, 8.958, 9.412], [3.717, 4.89, 7.621], [0.492, 8.458, 6.45], [6.675, 8.857, 12.97], [9.168, 5.312, 9.813], [5.63, 2.404, 9.563], [8.102, 9.801, 15.418], [3.157, 8.898, 22.821], [1.267, 1.123, 18.547], [1.895, 4.344, 14.449], [9.152, 8.629, 15.656], [1.408, 2.498, 22.39], [1.408, 7.747, 22.388], [10.062, 3.995, 17.571], [6.66, 6.458, 22.757], [4.992, 0.151, 17.241], [3.157, 5.083, 21.29], [4.908, 7.746, 22.389], [6.854, 9.27, 14.531], [7.271, 8.132, 18.501], [5.209, 5.364, 17.121], [0.356, 6.495, 14.929], [-0.338, -0.167, 21.29], [-0.157, 7.591, 17.964], [3.795, 5.022, 12.792], [-0.344, 3.648, 22.814], [4.907, 9.213, 21.001], [10.255, 1.966, 15.124], [4.81, 1.551, 18.712], [6.752, 4.032, 17.629], [0.564, 8.204, 15.902], [3.358, 5.822, 11.053], [6.658, 5.427, 19.19], [-0.341, 6.459, 22.757], [3.159, 1.208, 22.763], [1.409, 3.962, 20.999], [4.905, 6.606, 18.69], [3.269, 9.242, 17.534], [8.41, 9.217, 20.997], [1.41, 1.236, 20.809], [8.411, 6.488, 20.803], [8.408, 2.496, 22.383], [-0.341, 8.9, 22.814], [8.451, 1.371, 18.716], [6.655, 3.646, 22.81], [4.905, 1.234, 20.803], [6.659, 1.207, 22.754], [8.643, 6.737, 18.681], [1.553, 6.582, 18.607], [4.908, 6.485, 20.805], [1.452, 10.071, 17.156], [4.906, 2.497, 22.384], [8.407, 3.965, 20.996], [8.414, 1.237, 20.801], [-0.342, 5.082, 21.288], [1.411, 6.484, 20.805], [6.658, -0.17, 21.288], [10.018, 0.078, 19.107], [3.158, 3.649, 22.816], [0.714, 2.192, 16.823], [6.657, 5.082, 21.288], [3.158, -0.169, 21.294], [-0.317, 5.346, 19.22], [2.3, 7.527, 16.806], [7.67, 7.694, 12.576], [3.0, 2.419, 18.375], [3.158, 0.055, 19.146], [1.411, 9.211, 20.997], [8.409, 7.749, 22.385], [5.182, 8.311, 17.474], [3.158, 6.457, 22.76], [-0.342, 1.207, 22.76], [4.906, 3.963, 20.994], [3.188, 7.883, 19.048], [6.659, 8.898, 22.814], [6.548, -0.012, 19.157], [10.113, 2.583, 19.024], [3.28, 5.347, 19.041], [3.97, 2.999, 14.683], [2.951, 4.159, 10.25], [9.39, 6.481, 11.64], [2.367, -0.02, 13.777], [4.938, 1.447, 15.477], [8.413, 5.284, 17.302], [1.238, 5.054, 17.276], [6.662, 2.607, 19.07], [5.265, 2.708, 16.979], [1.414, 9.073, 14.281], [6.289, 1.412, 14.588], [3.242, 4.107, 16.76]]}, "notes_on_the_results": {"known_limit": "Where our DFT code holds a lanthanide's 4f shell in the core, it uses pslibrary's PAW files with an added f projector. That projector was set by agreement with VASP, so a repeat in VASP isn't wholly independent. "}, "run_times": ["melt and quench of 2 cells with the learned potential PET-MAD, 64 runs (155 atoms): 2,982 to 7,378 s each on 4 vCPUs (AMD EPYC, Intel Xeon).", "r²SCAN relaxation in our DFT code, 128 runs (155 atoms): 131 to 1,157 s each on 16 vCPUs (AMD EPYC, Intel Xeon).", "HSE06 single point in our DFT code, 4 runs (155 atoms): 582 to 663 s each on 16 vCPUs (AMD EPYC)."]}